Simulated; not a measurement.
{"formula": "HfCoGa", "space_group": "P-62m", "property": "phonon-limited electrical resistivity", "method": {"name": "An attempt at harmonic phonons and their coupling to each spin's electrons by linear response in PBEsol, without spin–orbit coupling", "program": "dft", "known_error": "It leaves out magnons and disorder of the spins, and in our tests it gave 0.24 to 0.79 times the measured resistivities of seven magnets that are ordered at 300 K, and Fe's current a polarisation of 21%, against 77% measured in a film (arXiv:2412.20531)."}, "notes": ["It's in PBEsol since we don't run r²SCAN's linear response on magnets.", "The remaining notes are on the crystal's structure and ground state.", "r²SCAN can give a metal moments that are too large, or that the real one lacks, and can choose the wrong order."], "caution": "The crystal's structure or ground state is in some doubt; see the notes after the results.", "structure": {"cell": {"a": 6.967, "c": 3.229}, "sites": [["Hf", "3f", 0.398, 0, 0], ["Co", "1a", 0, 0, 0], ["Co", "2d", "1/3", "2/3", 0.5], ["Ga", "3g", 0.7329, 0, 0.5]], "relaxed_in": "r²SCAN", "starting_structure": "a calculated one from the Materials Project"}, "values": {"resistivity_300K_microohm_cm": null}, "ground_state": {"method": "r²SCAN", "program": "dft", "energy_above_hull_meV_per_atom": 0, "magnetic_order": "ferrimagnetic", "kind_of_order_is_decided_in_this_method": false}, "notes_on_the_results": {"notes": ["No value is given. PBEsol loses its moments, so the response would be of another state than the ground state's. Either state may be the real one.", "The remaining notes are on the crystal's structure and ground state.", "The magnetic order is undecided, since most of the net moment is that of Co spins, alone or in chains or layers, on which the other spins' couplings largely cancel, and no order was obtained that differs only in that these alternate."]}, "run_times": {"this_property": ["PBEsol single point, 3 runs (9 atoms): from 10 s (112 k-points, spin-polarised) to 47 s (960 k-points, spin-polarised) on 4 vCPUs, summing to 77 s.", "PBEsol relaxation, 2 runs (9 atoms): 16 s (960 k-points, 5 steps) and 22 s (324 k-points, spin-polarised, 7 steps) on 16 vCPUs (AMD EPYC).", "Together these used 15 vCPU-minutes."]}}